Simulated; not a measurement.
{"formula": "Rb2KPuBr6", "space_group": "P2_1/c", "property": "magnetic ordering temperature, exchange couplings and magnons", "method": {"name": "r²SCAN+U (U = 1 eV on Pu) fit to collinear orders' energies, with a classical Monte Carlo", "program": "The DFT code and UppASD 6.0.2", "known_error": "Our tests had too few crystals with such spins to give its error."}, "notes": ["These values belong to the calculated collinear order, which may well not be the real one, and another order would have others.", "The couplings are from the energies of collinear orders, with the relaxed crystal held. 13 runs were made, in cells of up to 40 atoms. The k-meshes have 6 to 12 points.", "The remaining notes are on the crystal's structure and ground state.", "With spin–orbit coupling a gap in r²SCAN+U is usually too narrow, so it needn't be nearer the real one than the gap without.", "r²SCAN+U can choose the wrong magnetic order, or give one to a crystal that really has none."], "caution": "Some of these results are doubtful; see the notes after them.", "structure": {"cell": {"a": 7.948, "b": 8.567, "c": 13.849, "beta": 123.88}, "sites": [["Rb", "4e", 0.2171, 0.0804, 0.7478], ["K", "2a", 0, 0, 0], ["Pu", "2d", 0.5, 0, 0.5], ["Br", "4e", 0.1493, 0.1812, 0.4456], ["Br", "4e", 0.2662, 0.7154, 0.4373], ["Br", "4e", 0.3812, 0.0413, 0.264]], "relaxed_in": "r²SCAN+U (U = 1 eV on Pu)", "starting_structure": "a calculated one from the Alexandria database"}, "values": {"curie_temperature_K": null}, "ground_state": {"method": "r²SCAN+U", "program": "dft", "energy_above_hull_meV_per_atom": 11, "magnetic_order": "ferromagnetic", "kind_of_order_is_decided_in_this_method": false}, "notes_on_the_results": {"notes": ["Because of the f moments of Pu, none of the figures below is given as a value.", "They are fitted to E = −Σ J e·e over pairs of unit vectors, so a positive J favours parallel spins. There are 4 couplings, out to 8.6 Å, which take in those of longer bonds. The fit misses the energies by 0.00 meV per spin, where those energies span 0.04 meV per spin. The spins are Pu 5.0 μB, by the orders' net moments. Spin–orbit coupling is left out, and the functional describes the f moments of Pu badly, so what follows may be far from the truth.", "No coupling reaches 0.01 meV, so its spins are as good as free, and there are no values.", "The remaining notes are on the crystal's structure and ground state.", "The ground state's moments on plutonium are the spins alone, without the orbital moments that spin–orbit coupling brings. The real moments on plutonium, and their order, may be quite different, or they may vanish.", "The magnetic order is undecided, since the lowest states are too close to rank with confidence. The spins lie 7.9 Å or more apart and hardly couple, so they would be paramagnetic at all but the lowest temperatures."]}, "run_times": {"this_property": ["r²SCAN+U single point, 12 runs (spin-polarised): from 44 s (20 atoms, 12 k-points) to 3.6 min (40 atoms, 9 k-points) on 16 vCPUs, summing to 21 min.", "r²SCAN+U single point (20 atoms, 12 k-points, spin-polarised): 1.9 min on 4 vCPUs (Intel Xeon).", "Together these used 5.7 vCPU-hours."]}}